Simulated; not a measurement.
{"formula": "Y3Si2O8Cl", "space_group": "Pnma", "property": "surface energy and band edges", "of": {"face": "(1 1 0)", "termination": "2 O (out of O3Cl), with OCl (out of O3Cl) at 0.51 Å and O at 0.93 Å beneath it as cut"}, "method": {"name": "r²SCAN on a slab, with HSE06 for the band edges that are marked so", "program": "dft", "known_error": "In our tests on ten faces, ionisation energies were on average 0.4 eV off in HSE06 and 0.8 in r²SCAN, and up to 1.1 and 1.7 too low (MgO), and seven faces' affinities 0.3 and 0.4 eV off on average, and up to 0.9 and 1.2; the surface energy is untested."}, "notes": ["The band edges are the crystal's own, and leave out the face's states in the gap.", "The cut isn't flat, but goes round some atoms.", "The cut breaks 11.9 Y–O (2.22 to 2.53 Å) and 3.4 Y–Cl (2.89 to 2.92 Å) bonds per nm², for the two new faces together.", "The slab is bare and stoichiometric. A learned potential (PET-OMat) chose its cut and starting positions, from which r²SCAN relaxed it, with its middle held. A reconstruction may have been missed.", "The remaining notes are on the crystal's structure and ground state.", "The gap in r²SCAN is typically 20 to 30% too narrow, by our tests."], "caution": "The crystal's structure or ground state is in some doubt; see the notes after the results.", "values": {"surface_energy_J_per_m2": 1.12, "ionisation_energy_eV": 7.72, "electron_affinity_eV": 2.52, "ionisation_energy_hse06_eV": 8.52, "electron_affinity_hse06_eV": 2.2, "gap_at_face_eV": 3.34, "filled_surface_states_above_valence_top_eV": 1.19, "empty_surface_states_below_conduction_bottom_eV": 0.68, "tensile_surface_stress_averaged_over_directions_N_per_m": 1.4, "outer_atoms_move_out_from_slab_middle_A": {"O": -0.06}}, "structure": {"cell": {"a": 6.854, "b": 17.755, "c": 6.182}, "sites": [["Y", "4c", 0.2074, 0.25, 0.1163], ["Y", "8d", 0.0136, 0.5903, 0.3725], ["Si", "8d", 0.0225, 0.5997, 0.8785], ["O", "8d", 0.0112, 0.5306, 0.7098], ["O", "8d", 0.0331, 0.6759, 0.725], ["O", "8d", 0.1684, 0.1178, 0.9689], ["O", "8d", 0.1961, 0.5947, 0.0537], ["Cl", "4c", 0.4591, 0.25, 0.7622]], "relaxed_in": "r²SCAN", "starting_structure": "a measured one from the Crystallography Open Database", "slab": {"atoms": 168, "thickness_A": 19.2, "surface_cell": {"a": 6.18, "b": 19.03, "gamma": 90.0}}}, "ground_state": {"method": "r²SCAN", "program": "dft", "energy_above_hull_meV_per_atom": 0, "magnetic_order": "none"}, "notes_on_the_results": {"notes": ["The remaining notes are on the crystal's structure and ground state.", "Learned potentials relaxed some other structures of this formula and put them higher, and DFT didn't calculate them, so one may still be lower."]}, "run_times": {"this_property": ["The learned potential PET-OMat, first guess at the structure, which DFT may not use (56 atoms): 11 s on 4 vCPUs (Intel Xeon).", "The learned potential PET-OMat, screening and relaxations of candidate slabs, 4 runs: from 5.6 min (at most 128 atoms, 1 face) to 18 min (at most 200 atoms, 6 faces) on 16 vCPUs (AMD EPYC), summing to 48 min.", "r²SCAN relaxation in a fixed cell, 8 runs (cell with vacuum): from 12 s (56 atoms, 9 k-points, 6 steps) to 74 s (168 atoms, 3 k-points, 11 steps) on 16 vCPUs, summing to 5.9 min.", "r²SCAN single point, 13 runs: from 10 s (56 atoms, 12 k-points, cell with vacuum) to 1.8 min (168 atoms, 8 k-points, cell with vacuum) on 16 vCPUs, summing to 8.5 min.", "r²SCAN single point, 2 runs (56 atoms, 4 k-points, cell with vacuum): 35 to 48 s each on 4 vCPUs (Intel Xeon).", "r²SCAN single point with band energies, 4 runs (cell with vacuum): from 45 s (112 atoms, 12 k-points, bands at 16 k-points) to 3.7 min (168 atoms, 8 k-points, bands at 14 k-points) on 16 vCPUs, summing to 9.5 min.", "r²SCAN single point with band energies, 2 runs (56 atoms, bands at 1 k-point): 34 s (8 k-points) and 40 s (12 k-points) on 4 vCPUs (Intel Xeon).", "HSE06 single point with band energies (56 atoms, 8 k-points, bands at 1 k-point): 28 s on 32 vCPUs (Intel Xeon).", "HSE06 single point, 4 runs (cell with vacuum): from 31 s (56 atoms, 4 k-points) to 2.1 min (112 atoms, 2 k-points) on 16 vCPUs, summing to 5.0 min.", "Together these used 21 vCPU-hours.", "These runs were for 4 cuts of its faces together."]}}